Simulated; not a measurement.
{"formula": "InGaIrO6", "space_group": "P-31c", "property": "refractive index and optical absorption", "method": {"name": "r²SCAN by independent particles, moved to HSE06's gap, without excitons, local fields, phonons or spin–orbit coupling", "program": "dft", "known_error": "We have no test on magnets, and in our tests on 54 other crystals with direct gaps over 1.2 eV, it missed the refractive index measured below the gap by 3% on average."}, "notes": ["Spin–orbit coupling, which is left out, may change the gap and this spectrum.", "The onsets share the error of HSE06's gap. In our one test on a magnet of a 4d or 5d metal HSE06's gap was about 2 eV wider than the measured one, and in 44 magnetic insulators of 3d metals it missed by 0.7 eV on average.", "The remaining notes are on the crystal's structure and ground state.", "The magnetic orders were compared without spin–orbit coupling, which is strong on Ir, and can change which is lowest.", "r²SCAN can choose the wrong magnetic order, or give one to a crystal that really has none."], "caution": "Some of these results are doubtful; see the notes after them.", "structure": {"cell": {"a": 5.084, "c": 9.082}, "sites": [["In", "2b", 0, 0, 0], ["Ga", "2c", "1/3", "2/3", 0.25], ["Ir", "2d", "2/3", "1/3", 0.25], ["O", "12i", 0.0061, 0.359, 0.6349]], "relaxed_in": "r²SCAN", "starting_structure": "a calculated one from the Alexandria database"}, "values": {"refractive_index_at_long_wavelengths": 2.82, "electronic_permittivity": 7.97, "refractive_index_at_589_nm": 4.1, "refractive_index_at_589_nm_by_polarisation": {"across c": 4.22, "along c": 3.84}, "birefringence_at_long_wavelengths": 0.326, "birefringence_at_589_nm": 0.613, "abbe_number": null, "onset_of_direct_absorption_at_1_per_μm_eV": 1.73, "onset_above_band_gap_eV": 0.1, "onset_of_direct_absorption_at_10_per_μm_eV": 1.86, "direct_absorption_at_589_nm_per_μm": 22, "efficiency_of_an_ideal_solar_cell_0.5_μm_thick_by_direct_absorption_percent": 27.0}, "ground_state": {"method": "r²SCAN", "program": "dft", "energy_above_hull_meV_per_atom": 49, "magnetic_order": "antiferromagnetic", "kind_of_order_is_decided_in_this_method": false}, "notes_on_the_results": {"notes": ["Every transition is moved up by 1.12 eV, which makes the least direct gap 1.66 eV, as in HSE06. The band gap in HSE06 is 1.64 eV, and without phonons nothing is absorbed between the two.", "The transition across r²SCAN's least direct gap is forbidden or nearly so: its Kane energy 2|p|²/m is under 0.01 eV. No transition at that point up to 3.0 eV higher has a mean Kane energy of 1 eV.", "The polarisations' onsets lie close together: their spread, from where one reaches 1 per μm to where all do, is 0.07 eV.", "Up to 9 eV, the mean ε₂, smoothed by 0.1 eV, has peaks of 14 at 2.3 eV and 6.3 at 7.9 eV.", "Light of 589 nm lies above the direct gap, so the index there is the real part of a complex one, which we haven't tested and which can change fast with the wavelength. The mean index doesn't rise from 656 nm to 486, where it is 3.82 and 2.30, so it has no Abbe number.", "Sunlight (AM1.5G) offers 24.4 mA/cm² above the band gap of 1.64 eV, of which a film 500 nm thick on a mirror, with no reflection at its front, absorbs 22.0. With only the radiative loss of a perfect absorber with that gap, a film's efficiency would be 27.0%. That is as uncertain as the absorption near the edge.", "The shift exceeds the gap that it corrects, so the strength of the absorption near the edge is uncertain. Where that absorption is strong, the index is uncertain too, even at long wavelengths. In a magnet one shift for all transitions is crude, and those within an ion's own shell, which colour many such crystals, are missing. Its magnetic order, with its orbitals, has less symmetry than the given structure, and so adds to any difference between polarisations. Domains, or warmth, would average that part out. If p, d or f levels of Ir form a band edge, spin–orbit coupling mixes them, which can brighten a weak or forbidden transition, though not one that parity forbids.", "The order of its spins splits polarisations that the given structure makes alike, so the spread of the onsets is unsure, and the birefringence may owe something to that order.", "HSE06 can hold up moments and open a false gap in a compound of a 4d or 5d metal that is really a metal, as many ruthenates and molybdates are.", "The remaining notes are on the crystal's structure and ground state.", "The magnetic order is undecided, since the states that were compared may fill their orbitals differently.", "Without a U, the gap in r²SCAN of a compound with moments on an open d shell can be several times too narrow."]}, "run_times": {"this_property": ["HSE06 single point with band energies (36 atoms, 16 k-points, bands at 7 k-points, spin-polarised): 1.8 min on 16 vCPUs (AMD EPYC).", "r²SCAN single point with independent-particle optics (36 atoms, 90 k-points, 45-point k-mesh for the optics, 272 bands, k·p interpolation between the k-points, spin-polarised): 2.2 min on 16 vCPUs (AMD EPYC).", "r²SCAN single point with independent-particle optics (36 atoms, 90 k-points, 1 k-point for the optics, 65 empty bands, spin-polarised): 57 s on 16 vCPUs (AMD EPYC).", "Together these used 79 vCPU-minutes."]}}